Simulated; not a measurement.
{"formula": "CaZn4Ga3", "space_group": "P4/mmm", "property": "plasma frequency and Fermi velocity", "method": {"name": "r²SCAN", "program": "The DFT code and BoltzTraP2 26.3.1", "known_error": "In our tests on 28 metals, its plasma frequencies missed the measured ones by 13% in the median and were mostly too high, most of all in the magnets Fe and FeSn, at 1.7 and 2.6 times the measured."}, "notes": ["BoltzTraP2 interpolated the bands from 354 irreducible k-points. The sums over the Fermi surface are at 300 K, without spin–orbit coupling. The plasma frequency is Drude's, unscreened. All electrons are taken to have one mean free path λ, which isn't calculated. Correlations that make electrons heavier are left out."], "values": {"plasma_frequency_eV": 5.96, "rms_fermi_velocity_1e5_m_per_s": 9.27, "resistivity_times_mean_free_path_1e-16_ohm_m2": 13.4, "lowest_plasma_frequency_eV": 5.07, "highest_plasma_frequency_eV": 6.36, "resistivity_times_mean_free_path_along_best_axis_1e-16_ohm_m2": 11.9, "resistivity_times_mean_free_path_along_worst_axis_1e-16_ohm_m2": 17.9}, "structure": {"cell": {"a": 4.239, "c": 8.097}, "sites": [["Ca", "1a", 0, 0, 0], ["Zn", "4i", 0, 0.5, 0.3226], ["Ga", "1b", 0, 0, 0.5], ["Ga", "2h", 0.5, 0.5, 0.1501]], "relaxed_in": "r²SCAN", "starting_structure": "a calculated one from the Alexandria database"}, "ground_state": {"method": "r²SCAN", "program": "dft", "energy_above_hull_meV_per_atom": 44, "magnetic_order": "none"}, "notes_on_the_results": {"notes": ["The plasma frequency is 6.36 eV in the ab plane and 5.07 along c, with a root mean square of 5.96. On their own k-mesh, these sums have 0.29 states per eV and atom at the Fermi level.", "The resistivity times λ is 11.9 × 10⁻¹⁶ Ω m² in the ab plane and 17.9 along c, with a harmonic mean of 13.4."]}, "run_times": {"this_property": ["r²SCAN single point with band energies, 2 runs (8 atoms, 294 k-points): 12 s (bands at 60 k-points) and 13 s (bands at 147 k-points) on 4 vCPUs (AMD EPYC).", "r²SCAN single point with band energies, 3 runs (8 atoms, 294 k-points): from 8 s (bands at 354 k-points) to 10 s (bands at 320 k-points) on 16 vCPUs (AMD EPYC), summing to 27 s.", "BoltzTraP2, band interpolation and Boltzmann transport, 3 runs (8 atoms, 5 bands): from 10 s (354 irreducible k-points) to 14 s (147 irreducible k-points) on 4 vCPUs (Intel Xeon), summing to 36 s.", "Together these used 11 vCPU-minutes."]}}